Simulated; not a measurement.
{"formula": "LaTa4O12", "space_group": "Im-3m", "property": "a calculation that gave no result", "of": {"calculation": "magnetocrystalline anisotropy", "settings": {"functional": "r2SCAN", "self-consistent": false}}, "method": {"name": "magnetocrystalline anisotropy, for the crystal as relaxed in r²SCAN", "program": "dft"}, "notes": ["The remaining notes are on the crystal's structure and ground state.", "Without a U, r²SCAN can turn an insulating oxide or halide with moments into a metal.", "r²SCAN can give a metal moments that are too large, or that the real one lacks, and can choose the wrong order."], "caution": "The crystal's structure or ground state is in some doubt; see the notes after the results.", "structure": {"cell": {"a": 7.881}, "sites": [["La", "2a", 0, 0, 0], ["Ta", "8c", 0.25, 0.25, 0.25], ["O", "24h", 0, 0.2403, 0.2403]], "relaxed_in": "r²SCAN", "starting_structure": "a calculated one from the Alexandria database"}, "ground_state": {"method": "r²SCAN", "program": "dft", "energy_above_hull_meV_per_atom": 104, "magnetic_order": "ferromagnetic", "kind_of_order_is_decided_in_this_method": false}, "notes_on_the_results": {"notes": ["No orbital moments are given, since in r²SCAN the moments shrink to 0.08 μB or less, from 0.09 in the ground state. By its cubic symmetry the crystal has no anisotropy of second order.", "The remaining notes are on the crystal's structure and ground state.", "The magnetic order is undecided, since the lowest states are too close to rank with confidence."]}, "run_times": {"this_calculation": ["r²SCAN single point with force-theorem magnetic anisotropy (17 atoms, 6×6×6 k-mesh, spin-polarised): 29 s on 16 vCPUs (AMD EPYC)."]}}